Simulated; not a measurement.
{"series": "Ions by the loss of X from Nb(O)X, in the gas", "what_changes": "the ligand X", "about": "These values are gathered from the members' own records, and the series may have further members that aren't given here. A pair of members is compared in the methods that have both. The methods disagree on it if two put it in opposite orders, each by more than any stated margin, and it's otherwise too close to tell if one is within that margin. Signs are counted likewise. A percentage is null where the mean size is within the margin. Agreement between methods doesn't show that they're right.", "quantities": [{"quantity": "the threshold at 0 K of dissociative attachment, with the electron on what is lost, in eV", "methods_and_checks": ["A threshold is the least energy that an electron has to bring for the parts at rest, with no barrier or resonance calculated, and a negative one means that the step gives out energy. Single points in PySCF, in a triple-zeta basis with diffuse functions (quadruple zeta for CCSD(T)), on ωB97X-D3(BJ) structures, with a shared spin–orbit shift and, unless the value is vertical, zero-point energy. A member may never have been made. Each ion has the lowest form that any start reached. Other isomers weren't searched for, and may lie lower. Thresholds of attachment aren't checked against measurements."], "members": [{"member": "e⁻ + Nb(O)H → NbO + H⁻ (X = H)", "ωB97M-V": 2.02, "PBE0-D3(BJ)": 2.0, "r²SCAN-D4": 1.99, "B2GP-PLYP-D3(BJ)": 2.15, "CCSD(T)": 1.98}, {"member": "e⁻ + Nb(O)Me → NbO + CH3⁻ (X = Me)", "ωB97M-V": 2.57, "PBE0-D3(BJ)": 2.57, "r²SCAN-D4": 2.58, "B2GP-PLYP-D3(BJ)": 2.61, "CCSD(T)": 2.49}, {"member": "e⁻ + NbOF → NbO + F⁻ (X = F)", "ωB97M-V": 2.52, "PBE0-D3(BJ)": 2.41, "r²SCAN-D4": 2.56, "B2GP-PLYP-D3(BJ)": 2.44, "CCSD(T)": 2.43}, {"member": "e⁻ + NbOCl → NbO + Cl⁻ (X = Cl)", "ωB97M-V": 0.98, "PBE0-D3(BJ)": 0.89, "r²SCAN-D4": 0.95, "B2GP-PLYP-D3(BJ)": 1.0, "CCSD(T)": 0.92}, {"member": "e⁻ + NbOBr → NbO + Br⁻ (X = Br)", "ωB97M-V": 0.64, "PBE0-D3(BJ)": 0.55, "r²SCAN-D4": 0.59, "B2GP-PLYP-D3(BJ)": 0.69, "CCSD(T)": 0.56}, {"member": "e⁻ + NbO(NH2) → NbO + NH2⁻ (X = NH2, amido)", "ωB97M-V": 3.0, "PBE0-D3(BJ)": 2.97, "r²SCAN-D4": 3.02, "B2GP-PLYP-D3(BJ)": 3.0, "CCSD(T)": 2.91}, {"member": "e⁻ + NbO(OH) → NbO + OH⁻ (X = OH, hydroxo)", "ωB97M-V": 3.0, "PBE0-D3(BJ)": 2.92, "r²SCAN-D4": 3.02, "B2GP-PLYP-D3(BJ)": 2.95, "CCSD(T)": 2.89}, {"member": "e⁻ + NbO(OMe) → NbO + OCH3⁻ (X = OMe, methoxo)", "ωB97M-V": 2.71, "PBE0-D3(BJ)": 2.59, "r²SCAN-D4": 2.69, "B2GP-PLYP-D3(BJ)": 2.76, "CCSD(T)": 2.69}], "agreement": {"margin": 0.05, "all methods": {"on_each_member's_sign": {"agree": 8, "disagree": 0}, "on_each_pair's_order": {"agree": 25, "disagree": 0, "too_close_to_tell": 3}}, "PBE0-D3(BJ) against ωB97M-V": {"on_each_member's_sign": {"agree": 8, "disagree": 0}, "on_each_pair's_order": {"agree": 25, "disagree": 0, "too_close_to_tell": 3}, "mean_difference": -0.0675, "mean_absolute_difference_as_percent_of_the_mean_size": 3.1, "mean_absolute_difference_in_changes_between_members_as_percent_of_their_mean_size": 5.1}, "r²SCAN-D4 against ωB97M-V": {"on_each_member's_sign": {"agree": 8, "disagree": 0}, "on_each_pair's_order": {"agree": 26, "disagree": 0, "too_close_to_tell": 2}, "mean_difference": -0.005, "mean_absolute_difference_as_percent_of_the_mean_size": 1.3, "mean_absolute_difference_in_changes_between_members_as_percent_of_their_mean_size": 3.7}, "B2GP-PLYP-D3(BJ) against ωB97M-V": {"on_each_member's_sign": {"agree": 8, "disagree": 0}, "on_each_pair's_order": {"agree": 26, "disagree": 0, "too_close_to_tell": 2}, "mean_difference": 0.02, "mean_absolute_difference_as_percent_of_the_mean_size": 2.4, "mean_absolute_difference_in_changes_between_members_as_percent_of_their_mean_size": 7.4}, "CCSD(T) against ωB97M-V": {"on_each_member's_sign": {"agree": 8, "disagree": 0}, "on_each_pair's_order": {"agree": 26, "disagree": 0, "too_close_to_tell": 2}, "mean_difference": -0.0712, "mean_absolute_difference_as_percent_of_the_mean_size": 3.3, "mean_absolute_difference_in_changes_between_members_as_percent_of_their_mean_size": 3.4}}}, {"quantity": "the threshold at 0 K of dissociative ionisation, in eV", "methods_and_checks": ["A threshold is the least energy that an electron has to bring for the parts at rest, with no barrier or resonance calculated, and a negative one means that the step gives out energy. Single points in PySCF, in a triple-zeta basis with diffuse functions (quadruple zeta for CCSD(T)), on ωB97X-D3(BJ) structures, with a shared spin–orbit shift and, unless the value is vertical, zero-point energy. A member may never have been made. Each ion has the lowest form that any start reached. Other isomers weren't searched for, and may lie lower. The check that follows covers only the members that are marked as within it. On 16 measured thresholds of dissociative ionisation (of halomethanes, three hydrides and three carbonyls), ωB97M-V is off by a mean of 0.25 eV (2.1%), which passes the limit of 3% that was set beforehand, as do its trends."], "members": [{"member": "e⁻ + Nb(O)H → NbO⁺ + H + 2 e⁻ (X = H)", "ωB97M-V": 9.76, "PBE0-D3(BJ)": 9.84, "r²SCAN-D4": 10.14, "B2GP-PLYP-D3(BJ)": 9.77, "CCSD(T)": 9.89}, {"member": "e⁻ + Nb(O)Me → NbO⁺ + CH3 + 2 e⁻ (X = Me)", "ωB97M-V": 9.6, "PBE0-D3(BJ)": 9.76, "r²SCAN-D4": 9.92, "B2GP-PLYP-D3(BJ)": 9.67, "CCSD(T)": 9.73}, {"member": "e⁻ + NbOF → NbO⁺ + F + 2 e⁻ (X = F)", "ωB97M-V": 12.83, "PBE0-D3(BJ)": 12.89, "r²SCAN-D4": 13.32, "B2GP-PLYP-D3(BJ)": 12.9, "CCSD(T)": 12.96}, {"member": "e⁻ + NbOCl → NbO⁺ + Cl + 2 e⁻ (X = Cl)", "ωB97M-V": 11.54, "PBE0-D3(BJ)": 11.68, "r²SCAN-D4": 12.0, "B2GP-PLYP-D3(BJ)": 11.62, "CCSD(T)": 11.62}, {"member": "e⁻ + NbOBr → NbO⁺ + Br + 2 e⁻ (X = Br)", "ωB97M-V": 10.85, "PBE0-D3(BJ)": 11.08, "r²SCAN-D4": 11.39, "B2GP-PLYP-D3(BJ)": 11.04, "CCSD(T)": 11.0}, {"member": "e⁻ + NbO(NH2) → NbO⁺ + NH2 + 2 e⁻ (X = NH2, amido)", "ωB97M-V": 10.64, "PBE0-D3(BJ)": 10.77, "r²SCAN-D4": 11.02, "B2GP-PLYP-D3(BJ)": 10.75, "CCSD(T)": 10.81}, {"member": "e⁻ + NbO(OH) → NbO⁺ + OH + 2 e⁻ (X = OH, hydroxo)", "ωB97M-V": 11.68, "PBE0-D3(BJ)": 11.76, "r²SCAN-D4": 12.11, "B2GP-PLYP-D3(BJ)": 11.79, "CCSD(T)": 11.85}, {"member": "e⁻ + NbO(OMe) → NbO⁺ + OCH3 + 2 e⁻ (X = OMe, methoxo)", "ωB97M-V": 11.15, "PBE0-D3(BJ)": 11.23, "r²SCAN-D4": 11.55, "B2GP-PLYP-D3(BJ)": 11.37, "CCSD(T)": 11.42}], "agreement": {"margin": 0.05, "all methods": {"on_each_member's_sign": {"agree": 8, "disagree": 0}, "on_each_pair's_order": {"agree": 28, "disagree": 0}}, "PBE0-D3(BJ) against ωB97M-V": {"on_each_member's_sign": {"agree": 8, "disagree": 0}, "on_each_pair's_order": {"agree": 28, "disagree": 0}, "mean_difference": 0.12, "mean_absolute_difference_as_percent_of_the_mean_size": 1.1, "mean_absolute_difference_in_changes_between_members_as_percent_of_their_mean_size": 5.2}, "r²SCAN-D4 against ωB97M-V": {"on_each_member's_sign": {"agree": 8, "disagree": 0}, "on_each_pair's_order": {"agree": 28, "disagree": 0}, "mean_difference": 0.425, "mean_absolute_difference_as_percent_of_the_mean_size": 3.9, "mean_absolute_difference_in_changes_between_members_as_percent_of_their_mean_size": 6.7}, "B2GP-PLYP-D3(BJ) against ωB97M-V": {"on_each_member's_sign": {"agree": 8, "disagree": 0}, "on_each_pair's_order": {"agree": 28, "disagree": 0}, "mean_difference": 0.107, "mean_absolute_difference_as_percent_of_the_mean_size": 1.0, "mean_absolute_difference_in_changes_between_members_as_percent_of_their_mean_size": 6.3}, "CCSD(T) against ωB97M-V": {"on_each_member's_sign": {"agree": 8, "disagree": 0}, "on_each_pair's_order": {"agree": 28, "disagree": 0}, "mean_difference": 0.154, "mean_absolute_difference_as_percent_of_the_mean_size": 1.4, "mean_absolute_difference_in_changes_between_members_as_percent_of_their_mean_size": 4.7}}}, {"quantity": "the threshold at 0 K of dissociative attachment, with the electron on what remains, in eV", "methods_and_checks": ["A threshold is the least energy that an electron has to bring for the parts at rest, with no barrier or resonance calculated, and a negative one means that the step gives out energy. Single points in PySCF, in a triple-zeta basis with diffuse functions (quadruple zeta for CCSD(T)), on ωB97X-D3(BJ) structures, with a shared spin–orbit shift and, unless the value is vertical, zero-point energy. A member may never have been made. Each ion has the lowest form that any start reached. Other isomers weren't searched for, and may lie lower. Thresholds of attachment aren't checked against measurements."], "members": [{"member": "e⁻ + Nb(O)H → NbO⁻ + H (X = H)", "note": "In the reference determinant of B2GP-PLYP-D3(BJ), NbO⁻ is a mixture of spins (⟨S²⟩ is 2.24, against 2.00 for a pure triplet), which makes B2GP-PLYP-D3(BJ) less sure.", "ωB97M-V": 1.62, "PBE0-D3(BJ)": 1.65, "r²SCAN-D4": 1.8, "B2GP-PLYP-D3(BJ)": 1.63, "CCSD(T)": 1.44}, {"member": "e⁻ + Nb(O)Me → NbO⁻ + CH3 (X = Me)", "note": "In the reference determinant of B2GP-PLYP-D3(BJ), NbO⁻ is a mixture of spins (⟨S²⟩ is 2.24, against 2.00 for a pure triplet), which makes B2GP-PLYP-D3(BJ) less sure.", "ωB97M-V": 1.47, "PBE0-D3(BJ)": 1.57, "r²SCAN-D4": 1.58, "B2GP-PLYP-D3(BJ)": 1.54, "CCSD(T)": 1.28}, {"member": "e⁻ + NbOF → NbO⁻ + F (X = F)", "note": "In the reference determinant of B2GP-PLYP-D3(BJ), NbO⁻ is a mixture of spins (⟨S²⟩ is 2.24, against 2.00 for a pure triplet), which makes B2GP-PLYP-D3(BJ) less sure.", "ωB97M-V": 4.7, "PBE0-D3(BJ)": 4.7, "r²SCAN-D4": 4.98, "B2GP-PLYP-D3(BJ)": 4.77, "CCSD(T)": 4.51}, {"member": "e⁻ + NbOCl → NbO⁻ + Cl (X = Cl)", "note": "In the reference determinant of B2GP-PLYP-D3(BJ), NbO⁻ is a mixture of spins (⟨S²⟩ is 2.24, against 2.00 for a pure triplet), which makes B2GP-PLYP-D3(BJ) less sure.", "ωB97M-V": 3.41, "PBE0-D3(BJ)": 3.48, "r²SCAN-D4": 3.65, "B2GP-PLYP-D3(BJ)": 3.48, "CCSD(T)": 3.18}, {"member": "e⁻ + NbOBr → NbO⁻ + Br (X = Br)", "note": "In the reference determinant of B2GP-PLYP-D3(BJ), NbO⁻ is a mixture of spins (⟨S²⟩ is 2.24, against 2.00 for a pure triplet), which makes B2GP-PLYP-D3(BJ) less sure.", "ωB97M-V": 2.72, "PBE0-D3(BJ)": 2.88, "r²SCAN-D4": 3.05, "B2GP-PLYP-D3(BJ)": 2.9, "CCSD(T)": 2.56}, {"member": "e⁻ + NbO(NH2) → NbO⁻ + NH2 (X = NH2, amido)", "note": "In the reference determinant of B2GP-PLYP-D3(BJ), NbO⁻ is a mixture of spins (⟨S²⟩ is 2.24, against 2.00 for a pure triplet), which makes B2GP-PLYP-D3(BJ) less sure.", "ωB97M-V": 2.51, "PBE0-D3(BJ)": 2.58, "r²SCAN-D4": 2.68, "B2GP-PLYP-D3(BJ)": 2.62, "CCSD(T)": 2.37}, {"member": "e⁻ + NbO(OH) → NbO⁻ + OH (X = OH, hydroxo)", "note": "In the reference determinant of B2GP-PLYP-D3(BJ), NbO⁻ is a mixture of spins (⟨S²⟩ is 2.24, against 2.00 for a pure triplet), which makes B2GP-PLYP-D3(BJ) less sure.", "ωB97M-V": 3.55, "PBE0-D3(BJ)": 3.57, "r²SCAN-D4": 3.77, "B2GP-PLYP-D3(BJ)": 3.66, "CCSD(T)": 3.41}, {"member": "e⁻ + NbO(OMe) → NbO⁻ + OCH3 (X = OMe, methoxo)", "note": "In the reference determinant of B2GP-PLYP-D3(BJ), NbO⁻ is a mixture of spins (⟨S²⟩ is 2.24, against 2.00 for a pure triplet), which makes B2GP-PLYP-D3(BJ) less sure.", "ωB97M-V": 3.01, "PBE0-D3(BJ)": 3.04, "r²SCAN-D4": 3.21, "B2GP-PLYP-D3(BJ)": 3.24, "CCSD(T)": 2.97}], "agreement": {"margin": 0.05, "all methods": {"on_each_member's_sign": {"agree": 8, "disagree": 0}, "on_each_pair's_order": {"agree": 28, "disagree": 0}}, "PBE0-D3(BJ) against ωB97M-V": {"on_each_member's_sign": {"agree": 8, "disagree": 0}, "on_each_pair's_order": {"agree": 28, "disagree": 0}, "mean_difference": 0.06, "mean_absolute_difference_as_percent_of_the_mean_size": 2.1, "mean_absolute_difference_in_changes_between_members_as_percent_of_their_mean_size": 4.8}, "r²SCAN-D4 against ωB97M-V": {"on_each_member's_sign": {"agree": 8, "disagree": 0}, "on_each_pair's_order": {"agree": 28, "disagree": 0}, "mean_difference": 0.216, "mean_absolute_difference_as_percent_of_the_mean_size": 7.5, "mean_absolute_difference_in_changes_between_members_as_percent_of_their_mean_size": 6.5}, "B2GP-PLYP-D3(BJ) against ωB97M-V": {"on_each_member's_sign": {"agree": 8, "disagree": 0}, "on_each_pair's_order": {"agree": 28, "disagree": 0}, "mean_difference": 0.106, "mean_absolute_difference_as_percent_of_the_mean_size": 3.7, "mean_absolute_difference_in_changes_between_members_as_percent_of_their_mean_size": 6.4}, "CCSD(T) against ωB97M-V": {"on_each_member's_sign": {"agree": 8, "disagree": 0}, "on_each_pair's_order": {"agree": 28, "disagree": 0}, "mean_difference": -0.159, "mean_absolute_difference_as_percent_of_the_mean_size": 5.5, "mean_absolute_difference_in_changes_between_members_as_percent_of_their_mean_size": 5.0}}}]}